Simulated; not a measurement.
{"formula": "Sn2SiS4", "space_group": "P2_1/c", "property": "Mössbauer parameters", "of": {"nucleus": "119Sn"}, "method": {"name": "r²SCAN+rVV10", "program": "dft", "known_error": "In our tests its isomer shifts missed 27 measured ones by 0.12 mm/s on average, and its splittings were typically a quarter off, and too large for tin(II)."}, "notes": ["The parameters are for atoms at rest. Velocities are for the γ ray of 23.87 keV. The splitting has the sign of eQVzz, for the excited level's tabulated quadrupole moment Q of −132 mb (Stone, IAEA, INDC(NDS)-0833, 2021). A site's number counts its element's sites in the structure's order.", "The isomer shift is against CaSnO₃ or SnO₂, from the density at the nucleus by a straight line that is fitted to the measured shifts of 27 sites. How well it ranks similar crystals hasn't been tested.", "Spin–orbit coupling is left out, which can move the gradients at and beside Sn. In our tests it moved some heavy elements' by next to nothing, and Bi's in Bi₂Se₃ by over half.", "The remaining notes are on the crystal's structure and ground state.", "The gap in r²SCAN+rVV10 is typically 20 to 30% too narrow, by our tests."], "structure": {"cell": {"a": 8.238, "b": 8.309, "c": 11.225, "beta": 117.19}, "sites": [["Sn", "4e", 0.0059, 0.2409, 0.3932], ["Sn", "4e", 0.4503, 0.1519, 0.6955], ["Si", "4e", 0.2946, 0.7152, 0.48], ["S", "4e", 0.0652, 0.6313, 0.9139], ["S", "4e", 0.2469, 0.5364, 0.599], ["S", "4e", 0.3037, 0.6199, 0.3058], ["S", "4e", 0.4516, 0.1792, 0.3961]], "relaxed_in": "r²SCAN+rVV10", "starting_structure": "a calculated one from the Materials Project"}, "values": {"sites": {"Sn1": {"isomer_shift_mm_per_s": 3.65, "quadrupole_splitting_mm_per_s": 1.11, "Vzz_1e21_V_per_m2": -12.3, "asymmetry": 0.75, "Vzz_axis": "at 38° to its shortest bond (to S)"}, "Sn2": {"isomer_shift_mm_per_s": 3.56, "quadrupole_splitting_mm_per_s": 1.21, "Vzz_1e21_V_per_m2": -13.8, "asymmetry": 0.56, "Vzz_axis": "at 39° to its shortest bond (to S)"}}, "mean_isomer_shift_mm_per_s": 3.61}, "ground_state": {"method": "r²SCAN+rVV10", "program": "dft", "energy_above_hull_meV_per_atom": 6, "magnetic_order": "none"}, "notes_on_the_results": {"notes": ["By Löwdin's projections, Sn1's valence shell holds 1.87 s and 1.60 p electrons, of which the p orbital along the axis of Vzz holds 0.62 electrons, and the two across it 0.49 each on average; Sn2's valence shell holds 1.85 s and 1.63 p electrons, of which the p orbital along the axis of Vzz holds 0.64 electrons, and the two across it 0.50 each on average. These counts move charge from anions to cations, so they compare only between sites with like neighbours, and to about 0.03 electron. In our tests an imbalance of under 0.2 electron followed the gradient poorly. In a few test crystals an s electron was worth about +3.6 mm/s of shift, and a p electron −0.4."]}, "run_times": {"this_property": ["r²SCAN+rVV10 single point with electric field gradients (28 atoms, 60 k-points): 16 s on 16 vCPUs (AMD EPYC).", "r²SCAN+rVV10 single point (28 atoms, 60 k-points): 26 s on 16 vCPUs (AMD EPYC).", "Together these used 11 vCPU-minutes."]}}